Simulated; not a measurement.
{"material": "amorphous SrTiO₃", "defect": "In in place of Ti", "method": "These results are calculated by density functional theory, in the hybrid HSE06 unless a key names another functional. The film is modelled by 6 periodic cells, with no surface, which were chosen from 8 for a low energy and a wide gap. First the learned potential PET-MAD-S 1.6 quenched them from the melt at about 60 K/ps, with springs to keep hot anions from pairing. r²SCAN then aged each by keeping whichever of over 100 local disturbances lowered it, and r²SCAN+rVV10 relaxed it to zero stress. Plain r²SCAN then relaxed its atoms once more. Each site is a random Ti atom of a cell. The film only relaxes about the defect, and isn't melted or annealed with it, so an impurity that was there during growth may be bonded otherwise. Our plane-wave PAW DFT code relaxed each charge at fixed volume and spin, first in r²SCAN (500 eV) from distorted starts and from the neighbouring charges' structures, and then in HSE06 (450 eV) from the best of those, at Γ. Spin–orbit coupling and zero-point motion are left out. Charged cells have Kumagai and Oba's correction, and vertical levels that of Gake et al., both in our own code, with the film's dielectric constants from perturbation theory in r²SCAN, at Γ in one to three of its cells.", "known_error": "In our tests, mostly on vacancies, H and main-group guests in oxides and nitrides, a site's thermodynamic level in HSE06 moved by 0.05 eV in VASP at the same structures (root mean square), by 0.2 in a cell four times as large, and by 0.2 with 60% more starts, which moved a mean of six sites by 0.1. Most hardly moved, and a few by 1 eV or more. Those starts moved HSE06's vertical levels by 0.4 eV, and formation energies in both HSE06 and r²SCAN by 0.2, apart from two sites in Si₃N₄. Where we compared them, HSE06's gaps of such cells lay from about 1.5 eV under measured ones (SiO₂ and AlN) to about 1 over (Nb₂O₅), so whether a level near an edge is in a real film's gap isn't settled.", "check_against_measurements": "In HSE06, eleven vertical levels in amorphous oxides were 0.9 eV from measured absorption, photoemission and detrapping energies (root mean square), which misses our bar of 0.6, though an absorption also has the attraction that these leave out. The error in a change was 1.2 eV, against 2.1 for predicting none. HSE06's thermodynamic levels in two silicate glasses failed against redox potentials in melts: under 80% of pairs were in order, and changes were worse than predicting none. A melt compensates each charge and these cells don't, and the errors follow the defect's charge, by about 1 eV for each unit.", "definitions": "A level is the Fermi level at which two relaxed charges are equal in energy, whatever barrier lies between them. A vertical level keeps the atoms of its first charge, and has no attraction between electron and hole. Each method's edges are its own highest filled and lowest empty levels of the same cell with nothing added. They can be tail states, and they and the film's own traps can lie on the miscoordinated atoms that a fast quench leaves. U is the level at which a charge gains an electron less that at which it loses one. It is given only at sites where every carrier is on or beside the defect, and the spin on the In changes in both steps with no bond between anions made or broken, so its mean needn't be the difference of the mean levels. A carrier counts as spread if under about half of it lies in a sphere of 15 atoms' volume. So small a cell can't hold a shallow, hydrogen-like state. A state with no unpaired electron is spin-restricted. Each method has its own state of each charge, which is the lowest that it found, except that one with a spread carrier has to be 0.7 eV lower to count, and one with a carrier trapped elsewhere 0.5 eV. Charges that weren't tried can be lower, as the film itself can trap further carriers. A bond is any contact within 0.45 Å of the covalent radii's sum that no third atom bridges at over 80°. Formation energies have the Fermi level at the method's own valence edge, and exchange atoms with tetragonal In and ω-Ti. They leave out what the glass itself gained, where undoing the defect shows a gain. If the In held all the change, its formal valence would be the charge plus 4.", "charges_tried": ["0", "−1", "−2", "−3"], "sites": 6, "levels": [{"charges": "0/−1", "above_valence_edge_in_hse06_ev": {"mean": 1.04, "standard_deviation": 0.23, "sites": 6}, "below_conduction_edge_in_hse06_ev": {"mean": 3.76, "standard_deviation": 0.17, "sites": 6}, "above_valence_edge_by_site_in_hse06_ev": [1.12, 1.26, 0.61, 1.21, 1.05, 1.01], "above_valence_edge_where_all_carriers_are_on_or_beside_the_defect_in_hse06_ev": {"mean": 1.03, "standard_deviation": 0.3, "sites": 4}, "above_valence_edge_in_r2scan_ev": {"mean": 0.29, "standard_deviation": 0.28, "sites": 6}, "notes_on_hse06": ["At 4 of the 6 sites the spin changes on the atoms beside the In, and hardly on the In itself.", "At 2 of the 6 sites a carrier lies mainly on the film's atoms beyond the defect's first neighbours at charge 0, in a trap that the film has anyway or that the defect made."]}, {"charges": "−1/−2", "above_valence_edge_in_hse06_ev": {"mean": 4.3, "standard_deviation": 0.32, "sites": 6}, "below_conduction_edge_in_hse06_ev": {"mean": 0.5, "standard_deviation": 0.38, "sites": 6}, "above_valence_edge_by_site_in_hse06_ev": [4.26, 3.87, 4.6, 4.17, 4.75, 4.18], "above_valence_edge_where_all_carriers_are_on_or_beside_the_defect_in_hse06_ev": {"mean": 4.41, "standard_deviation": 0.47, "sites": 3}, "above_valence_edge_in_r2scan_ev": {"mean": 3.63, "standard_deviation": 0.39, "sites": 6}, "notes_on_hse06": ["At 3 of the 6 sites a carrier lies mainly on the film's atoms beyond the defect's first neighbours at charge −2, in a trap that the film has anyway or that the defect made."]}, {"charges": "−2/−3", "above_valence_edge_in_hse06_ev": {"mean": 3.77, "standard_deviation": 0.57, "sites": 6}, "below_conduction_edge_in_hse06_ev": {"mean": 1.04, "standard_deviation": 0.67, "sites": 6}, "above_valence_edge_by_site_in_hse06_ev": [3.85, 3.26, 3.47, 4.36, 3.17, 4.51], "above_valence_edge_where_all_carriers_are_on_or_beside_the_defect_in_hse06_ev": {"mean": 3.3, "standard_deviation": 0.15, "sites": 3}, "above_valence_edge_in_r2scan_ev": {"mean": 2.99, "standard_deviation": 0.75, "sites": 6}, "notes_on_hse06": ["At 2 of the 6 sites a carrier lies mainly on the film's atoms beyond the defect's first neighbours at charge −2 and −3, in a trap that the film has anyway or that the defect made.", "At 1 of the 6 sites a carrier lies mainly on the film's atoms beyond the defect's first neighbours at charge −2, in a trap that the film has anyway or that the defect made."]}, {"charges": "−1/−3", "above_valence_edge_in_hse06_ev": {"mean": 4.04, "standard_deviation": 0.27, "sites": 6}, "below_conduction_edge_in_hse06_ev": {"mean": 0.77, "standard_deviation": 0.4, "sites": 6}, "above_valence_edge_by_site_in_hse06_ev": [4.05, 3.56, 4.03, 4.26, 3.96, 4.34], "above_valence_edge_where_all_carriers_are_on_or_beside_the_defect_in_hse06_ev": {"mean": 3.9, "standard_deviation": 0.23, "sites": 4}, "above_valence_edge_in_r2scan_ev": {"mean": 3.31, "standard_deviation": 0.37, "sites": 6}, "notes_on_hse06": ["At 2 of the 6 sites a carrier lies mainly on the film's atoms beyond the defect's first neighbours at charge −3, in a trap that the film has anyway or that the defect made."]}], "vertical_levels": [{"from_charge": "0", "to_charge": "−1", "above_valence_edge_in_hse06_ev": {"mean": 2.6, "standard_deviation": 0.47, "sites": 4}, "below_conduction_edge_in_hse06_ev": {"mean": 2.25, "standard_deviation": 0.39, "sites": 4}, "above_valence_edge_by_site_in_hse06_ev": [null, 3.03, 2.05, 2.95, 2.38, null], "notes_on_hse06": ["At 2 of the 6 sites there is no value, as a carrier lay away from the defect, the orbital nearest the gap wasn't the defect's, the changed state wasn't found on it, or a calculation failed. The mean leaves such sites out."]}, {"from_charge": "−1", "to_charge": "0", "above_valence_edge_in_hse06_ev": {"mean": 0.05, "standard_deviation": 0.0, "sites": 2}, "below_conduction_edge_in_hse06_ev": {"mean": 4.85, "standard_deviation": 0.15, "sites": 2}, "above_valence_edge_by_site_in_hse06_ev": [null, 0.05, null, 0.05, null, null], "notes_on_hse06": ["At 4 of the 6 sites there is no value, as a carrier lay away from the defect, the orbital nearest the gap wasn't the defect's, the changed state wasn't found on it, or a calculation failed. The mean leaves such sites out."]}, {"from_charge": "−2", "to_charge": "−1", "above_valence_edge_in_hse06_ev": {"mean": 2.07, "standard_deviation": 0.94, "sites": 3}, "below_conduction_edge_in_hse06_ev": {"mean": 2.8, "standard_deviation": 1.14, "sites": 3}, "above_valence_edge_by_site_in_hse06_ev": [null, 1.64, 3.14, null, 1.42, null], "notes_on_hse06": ["At 3 of the 6 sites there is no value, as a carrier lay away from the defect, the orbital nearest the gap wasn't the defect's, the changed state wasn't found on it, or a calculation failed. The mean leaves such sites out."]}, {"from_charge": "−2", "to_charge": "−3", "above_valence_edge_in_hse06_ev": {"mean": 4.28, "standard_deviation": 0.2, "sites": 2}, "below_conduction_edge_in_hse06_ev": {"mean": 0.7, "standard_deviation": 0.18, "sites": 2}, "above_valence_edge_by_site_in_hse06_ev": [null, 4.42, null, null, 4.14, null], "notes_on_hse06": ["At 4 of the 6 sites there is no value, as a carrier lay away from the defect, the orbital nearest the gap wasn't the defect's, the changed state wasn't found on it, or a calculation failed. The mean leaves such sites out."]}, {"from_charge": "−3", "to_charge": "−2", "above_valence_edge_in_hse06_ev": {"mean": 2.09, "standard_deviation": 0.14, "sites": 4}, "below_conduction_edge_in_hse06_ev": {"mean": 2.75, "standard_deviation": 0.26, "sites": 4}, "above_valence_edge_by_site_in_hse06_ev": [1.94, 2.03, 2.25, null, 2.16, null], "notes_on_hse06": ["At 2 of the 6 sites there is no value, as a carrier lay away from the defect, the orbital nearest the gap wasn't the defect's, the changed state wasn't found on it, or a calculation failed. The mean leaves such sites out."]}], "u_by_charge_in_hse06_ev": {"−2": {"mean": -1.1, "standard_deviation": 0.49, "sites": 3}}, "states_in_hse06": [{"charge": "0", "sites_by_where_its_carriers_lie": {"on or beside the defect": 4, "some trapped elsewhere in the film": 2}, "sites_where_it_is_the_lowest_of_the_charges_tried_somewhere_in_the_gap": 6, "sites_by_unpaired_electrons": {"1": 6}, "sites_by_element_with_most_spin": {"O": 6}, "the_guests_spin_and_bonds_are_of": "the 4 of these sites with no carrier elsewhere", "spin_on_the_added_In_where_the_state_has_unpaired_electrons": {"mean": -0.01, "standard_deviation": 0.0, "sites": 4}, "bonds_of_the_added_In": {"O": {"mean_number": 5.0, "mean_length_angstrom": 2.12}}, "formation_energy_in_r2scan_ev": {"mean": 7.33, "standard_deviation": 0.49, "sites": 6}}, {"charge": "−1", "sites_where_it_is_the_lowest_of_the_charges_tried_somewhere_in_the_gap": 6, "sites_by_unpaired_electrons": {"0": 6}, "bonds_of_the_added_In": {"O": {"mean_number": 5.0, "mean_length_angstrom": 2.12}}, "formation_energy_in_r2scan_ev": {"mean": 7.61, "standard_deviation": 0.46, "sites": 6}}, {"charge": "−2", "sites_by_where_its_carriers_lie": {"some trapped elsewhere in the film": 3, "on or beside the defect": 3}, "sites_where_it_is_the_lowest_of_the_charges_tried_somewhere_in_the_gap": 2, "sites_by_unpaired_electrons": {"1": 6}, "sites_by_element_with_most_spin": {"Ti": 3, "In": 3}, "the_guests_spin_and_bonds_are_of": "the 3 of these sites with no carrier elsewhere", "spin_on_the_added_In_where_the_state_has_unpaired_electrons": {"mean": 0.47, "standard_deviation": 0.05, "sites": 3}, "bonds_of_the_added_In": {"O": {"mean_number": 3.3, "mean_length_angstrom": 2.14}, "Sr": {"mean_number": 0.3, "mean_length_angstrom": 3.47}, "Ti": {"mean_number": 0.3, "mean_length_angstrom": 3.32}}, "formation_energy_in_r2scan_ev": {"mean": 11.24, "standard_deviation": 0.71, "sites": 6}}, {"charge": "−3", "sites_by_where_its_carriers_lie": {"on or beside the defect": 4, "some trapped elsewhere in the film": 2}, "sites_where_it_is_the_lowest_of_the_charges_tried_somewhere_in_the_gap": 6, "sites_by_unpaired_electrons": {"0": 4, "2": 2}, "sites_by_element_with_most_spin": {"Ti": 2}, "the_guests_spin_and_bonds_are_of": "the 4 of these sites with no carrier elsewhere", "bonds_of_the_added_In": {"O": {"mean_number": 2.8, "mean_length_angstrom": 2.21}, "Sr": {"mean_number": 0.8, "mean_length_angstrom": 3.4}, "Ti": {"mean_number": 0.5, "mean_length_angstrom": 3.01}}, "formation_energy_in_r2scan_ev": {"mean": 14.23, "standard_deviation": 0.78, "sites": 6}}], "film": {"cells": 6, "atoms_in_a_cell": {"O": 63, "Sr": 21, "Ti": 21}, "atoms_of_all_its_cells_by_number_of_bonds_in_r2scan": {"O": {"2": 2, "3": 56, "4": 251, "5": 65, "6": 4}, "Sr": {"4": 1, "5": 1, "6": 40, "7": 49, "8": 28, "9": 6, "11": 1}, "Ti": {"4": 16, "5": 76, "6": 34}}, "density_in_r2scan_rvv10_g_per_cm3": 4.22, "static_dielectric_constant_in_r2scan": 15.33, "electronic_dielectric_constant_in_r2scan": 3.77, "gap_in_hse06_ev": 4.81, "gap_in_r2scan_ev": 3.46, "cells_found_to_trap_one_hole_stably_with_nothing_added_in_hse06": "6 of 6", "level_of_that_hole_above_valence_edge_in_hse06_ev": {"mean": 0.97, "standard_deviation": 0.1, "sites": 6}, "cells_found_to_trap_one_electron_stably_with_nothing_added_in_hse06": "6 of 6", "level_of_that_electron_above_valence_edge_in_hse06_ev": {"mean": 4.03, "standard_deviation": 0.15, "sites": 6}}, "run_times": ["a batch of r²SCAN relaxations in our DFT code, 132 runs (105 atoms): 13 to 1,270 s each on 16 vCPUs (AMD EPYC, Intel Xeon).", "a batch of HSE06 relaxations in our DFT code, 45 runs (105 atoms): 47 to 1,602 s each on 16 vCPUs (AMD EPYC).", "a batch of HSE06 single points in our DFT code, 5 runs (105 atoms): 103 to 372 s each on 16 vCPUs (AMD EPYC)."]}